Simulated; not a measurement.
{"material": "Si₀.₆₂₅Ge₀.₃₄₃₇₅Sn₀.₀₃₁₂₅/Si₀.₇₅Ge₀.₂₅ on Si₀.₇₅Ge₀.₂₅(001)", "family": "junctions of silicon, germanium and tin", "design": {"substrate": "Si0.75Ge0.25", "face": "001", "first": "Si0.625Ge0.34375Sn0.03125", "second": "Si0.75Ge0.25"}, "junction": "Si₀.₆₂₅Ge₀.₃₄₃₇₅Sn₀.₀₃₁₂₅/Si₀.₇₅Ge₀.₂₅ on Si₀.₇₅Ge₀.₂₅(001)", "substrate": "Si0.75Ge0.25", "face": "001", "method": "VASP. Each layer is strained to the substrate's lattice and relaxed in r²SCAN+rVV10. Its band edges are HSE06's, plus the shift that spin–orbit coupling gives the valence edge in r²SCAN. A superlattice of the two, relaxed in r²SCAN, lines them up. An alloy's conduction edge is the centre of its lowest unfolded valley. Its valence edge comes from the centre of its cell's three top levels, split again by the standard three-band formula, with its parents' calculated splitting under this strain and the cell's own strength of spin–orbit coupling.", "check_against_measurements": {"summary": "Against 19 measured junctions on (001), the barrier for holes missed by 0.10 eV on average, which passed narrowly. Most were measured by only one laboratory each, 17 have pure silicon as one side, and only three differ in tin, by up to 10%. The four barriers for electrons all join silicon to alloys with at most 35% germanium, so those in germanium-rich or tin alloys are unchecked, as are junctions of germanium with its tin alloys, the (110) face and the gaps.", "properties": {"barrier for holes": {"bar": "met", "least_change_taken_as_resolved": "0.2 eV"}, "barrier for electrons": {"bar": "missed, with only four measured junctions against the six needed, though those were 0.05 eV off on average", "least_change_taken_as_resolved": "0.2 eV"}}}, "limits": "The atoms are at rest and the interfaces abrupt. Each layer is taken as coherent and uniform, whether or not it could be grown so. This method's gaps are mostly too small, by up to about 0.3 eV in cubic III–V compounds, 0.5 in cubic II–VI ones and 0.9 in ZnO, so it can close a narrow gap that is really open. Against the centre of the top levels in cells of 256 atoms, in r²SCAN without spin–orbit coupling, an alloy's valence edge was mostly within 0.04 eV, but up to 0.12 too low in alloys of very unlike anions, whose highest, partly localised level lay up to 0.18 above it. The small cell also mixes the valleys, so the conduction edge can lie 0.3 eV above the cell's lowest level, and is then uncertain by about 0.1.", "definition": "A barrier is the step in energy that a carrier meets in passing from the first layer into the second, as the mean of the superlattice's two interfaces. For electrons it is the second layer's conduction edge less the first's, and for holes the first layer's valence edge less the second's.", "barriers_eV": {"HSE06": {"electrons": -0.06, "holes": 0.188}, "HSE06 with spin–orbit coupling": {"electrons": -0.06, "holes": 0.206}}, "alignment_as_calculated": "of type II, with electrons in the second layer and holes in the first, whose edges lie 0.81 eV apart, though its smaller barrier is near enough to zero for the method's error to change the type", "first_layer": {"material": "Si0.625Ge0.34375Sn0.03125", "cell": "one special quasirandom structure of 32 atoms", "unstrained_a_by_Vegards_law_A": 5.541, "mean_strain_in_plane_percent": -0.99, "strain_along_growth_axis_percent": 0.51, "mean_tensile_stress_in_plane_GPa": -1.5, "mean_bond_lengths_A": {"Ge–Ge": 2.432, "Ge–Sn": 2.553, "Si–Ge": 2.388, "Si–Si": 2.353, "Si–Sn": 2.518}, "band_gap_eV": {"HSE06": 0.932, "HSE06 with spin–orbit coupling": 0.874}, "HSE06_valleys_above_conduction_edge_eV": {"Δ": [0.0, 0.0, 0.1], "X": [0.12, 0.1, 0.21], "L": [0.65, 0.64, 0.64, 0.63], "Γ": [1.88]}, "splitting_of_top_two_valence_bands_from_its_parents_under_this_strain_eV": 0.066, "small_cells_own_highest_level_above_the_valence_edge_eV": 0.007, "structure_before_relaxing": {"cell_A": [[7.758, 0.0, 0.0], [0.0, 7.758, 0.0], [0.0, 0.0, 11.186]], "symbols": ["Ge", "Ge", "Si", "Sn", "Si", "Si", "Si", "Ge", "Si", "Si", "Si", "Si", "Si", "Ge", "Si", "Si", "Ge", "Si", "Ge", "Si", "Si", "Ge", "Si", "Ge", "Ge", "Ge", "Ge", "Si", "Si", "Si", "Si", "Si"], "positions_A": [[0.0, 0.0, 0.699], [1.94, 0.0, 2.097], [1.94, 1.94, 3.496], [0.0, 1.94, 4.894], [0.0, 0.0, 6.292], [1.94, 0.0, 7.691], [1.94, 1.94, 9.089], [0.0, 1.94, 10.487], [0.0, 3.879, 0.699], [1.94, 3.879, 2.097], [1.94, 5.819, 3.496], [0.0, 5.819, 4.894], [0.0, 3.879, 6.292], [1.94, 3.879, 7.691], [1.94, 5.819, 9.089], [0.0, 5.819, 10.487], [3.879, 0.0, 0.699], [5.819, 0.0, 2.097], [5.819, 1.94, 3.496], [3.879, 1.94, 4.894], [3.879, 0.0, 6.292], [5.819, 0.0, 7.691], [5.819, 1.94, 9.089], [3.879, 1.94, 10.487], [3.879, 3.879, 0.699], [5.819, 3.879, 2.097], [5.819, 5.819, 3.496], [3.879, 5.819, 4.894], [3.879, 3.879, 6.292], [5.819, 3.879, 7.691], [5.819, 5.819, 9.089], [3.879, 5.819, 10.487]]}, "structure_after_relaxing": {"cell_A": [[7.758, 0.0, 0.0], [0.0, 7.758, 0.0], [0.0, 0.0, 11.139]], "symbols": ["Ge", "Ge", "Si", "Sn", "Si", "Si", "Si", "Ge", "Si", "Si", "Si", "Si", "Si", "Ge", "Si", "Si", "Ge", "Si", "Ge", "Si", "Si", "Ge", "Si", "Ge", "Ge", "Ge", "Ge", "Si", "Si", "Si", "Si", "Si"], "positions_A": [[-0.02, -0.025, 0.691], [1.96, -0.026, 2.115], [2.048, 1.974, 3.411], [0.021, 1.939, 4.903], [0.034, -0.117, 6.357], [1.956, -0.026, 7.68], [1.936, 1.915, 9.01], [0.005, 1.966, 10.416], [0.037, 3.905, 0.689], [1.935, 3.908, 2.092], [1.939, 5.787, 3.528], [0.026, 5.818, 4.913], [-0.024, 3.995, 6.357], [1.958, 3.903, 7.675], [1.954, 5.842, 9.075], [0.006, 5.795, 10.42], [3.902, -0.048, 0.662], [5.801, -0.029, 2.072], [5.708, 1.913, 3.41], [3.853, 1.945, 4.889], [3.843, -0.004, 6.253], [5.801, -0.026, 7.67], [5.823, 1.97, 9.009], [3.877, 1.939, 10.394], [3.842, 3.926, 0.662], [5.827, 3.908, 2.049], [5.822, 5.845, 3.529], [3.855, 5.815, 4.901], [3.898, 3.884, 6.253], [5.797, 3.906, 7.666], [5.804, 5.787, 9.077], [3.876, 5.818, 10.394]]}}, "second_layer": {"material": "Si0.75Ge0.25", "cell": "one special quasirandom structure of 32 atoms", "unstrained_a_by_Vegards_law_A": 5.486, "mean_strain_in_plane_percent": 0.0, "strain_along_growth_axis_percent": -0.18, "mean_tensile_stress_in_plane_GPa": 0.2, "mean_bond_lengths_A": {"Ge–Ge": 2.429, "Si–Ge": 2.39, "Si–Si": 2.358}, "band_gap_eV": {"HSE06": 1.059, "HSE06 with spin–orbit coupling": 1.02}, "HSE06_valleys_above_conduction_edge_eV": {"Δ": [0.03, 0.04, 0.0], "X": [0.12, 0.16, 0.09], "L": [0.78, 0.79, 0.78, 0.79], "Γ": [2.09]}, "splitting_of_top_two_valence_bands_from_its_parents_under_this_strain_eV": 0.0, "small_cells_own_highest_level_above_the_valence_edge_eV": 0.005, "structure_before_relaxing": {"cell_A": [[7.758, 0.0, 0.0], [0.0, 7.758, 0.0], [0.0, 0.0, 10.972]], "symbols": ["Si", "Si", "Si", "Ge", "Ge", "Si", "Si", "Si", "Si", "Si", "Si", "Si", "Ge", "Si", "Ge", "Si", "Si", "Si", "Si", "Si", "Ge", "Si", "Si", "Si", "Si", "Ge", "Ge", "Si", "Si", "Ge", "Si", "Si"], "positions_A": [[0.0, 0.0, 0.686], [1.94, 0.0, 2.057], [1.94, 1.94, 3.429], [0.0, 1.94, 4.8], [0.0, 0.0, 6.172], [1.94, 0.0, 7.543], [1.94, 1.94, 8.915], [0.0, 1.94, 10.286], [0.0, 3.879, 0.686], [1.94, 3.879, 2.057], [1.94, 5.819, 3.429], [0.0, 5.819, 4.8], [0.0, 3.879, 6.172], [1.94, 3.879, 7.543], [1.94, 5.819, 8.915], [0.0, 5.819, 10.286], [3.879, 0.0, 0.686], [5.819, 0.0, 2.057], [5.819, 1.94, 3.429], [3.879, 1.94, 4.8], [3.879, 0.0, 6.172], [5.819, 0.0, 7.543], [5.819, 1.94, 8.915], [3.879, 1.94, 10.286], [3.879, 3.879, 0.686], [5.819, 3.879, 2.057], [5.819, 5.819, 3.429], [3.879, 5.819, 4.8], [3.879, 3.879, 6.172], [5.819, 3.879, 7.543], [5.819, 5.819, 8.915], [3.879, 5.819, 10.286]]}, "structure_after_relaxing": {"cell_A": [[7.758, 0.0, 0.0], [0.0, 7.758, 0.0], [0.0, 0.0, 10.953]], "symbols": ["Si", "Si", "Si", "Ge", "Ge", "Si", "Si", "Si", "Si", "Si", "Si", "Si", "Ge", "Si", "Ge", "Si", "Si", "Si", "Si", "Si", "Ge", "Si", "Si", "Si", "Si", "Ge", "Ge", "Si", "Si", "Ge", "Si", "Si"], "positions_A": [[0.004, 0.008, 0.691], [1.947, -0.003, 2.044], [1.967, 1.939, 3.381], [0.002, 1.931, 4.744], [0.004, -0.018, 6.189], [1.944, 0.024, 7.559], [1.944, 1.939, 8.907], [0.011, 1.937, 10.267], [0.024, 3.873, 0.664], [1.943, 3.882, 2.037], [1.944, 5.82, 3.403], [0.031, 5.826, 4.774], [0.025, 3.896, 6.16], [1.967, 3.855, 7.538], [1.947, 5.819, 8.914], [-0.016, 5.822, 10.293], [3.875, 0.003, 0.685], [5.811, 0.023, 2.03], [5.79, 1.919, 3.407], [3.874, 1.955, 4.767], [3.875, 0.006, 6.167], [5.814, -0.003, 7.576], [5.816, 1.92, 8.933], [3.87, 1.933, 10.272], [3.856, 3.877, 0.659], [5.816, 3.854, 2.023], [5.815, 5.84, 3.431], [3.848, 5.802, 4.793], [3.855, 3.872, 6.14], [5.789, 3.883, 7.554], [5.812, 5.839, 8.94], [3.896, 5.826, 10.298]]}}, "superlattice_before_relaxing": {"cell_A": [[7.758, 0.0, 0.0], [0.0, 7.758, 0.0], [0.0, 0.0, 33.137]], "symbols": ["Ge", "Ge", "Si", "Sn", "Si", "Si", "Si", "Ge", "Si", "Si", "Si", "Si", "Si", "Ge", "Si", "Si", "Ge", "Si", "Ge", "Si", "Si", "Ge", "Si", "Ge", "Ge", "Ge", "Ge", "Si", "Si", "Si", "Si", "Si", "Ge", "Ge", "Si", "Sn", "Si", "Si", "Si", "Si", "Ge", "Si", "Ge", "Si", "Ge", "Ge", "Ge", "Si", "Si", "Si", "Si", "Ge", "Ge", "Si", "Si", "Si", "Si", "Si", "Si", "Si", "Ge", "Si", "Ge", "Si", "Si", "Si", "Si", "Si", "Ge", "Si", "Si", "Si", "Si", "Ge", "Ge", "Si", "Si", "Ge", "Si", "Si", "Si", "Si", "Si", "Ge", "Si", "Si", "Si", "Si", "Si", "Si", "Si", "Si", "Si", "Ge", "Ge", "Si"], "positions_A": [[7.739, 7.733, 0.691], [1.96, 7.732, 2.115], [2.048, 1.974, 3.411], [0.021, 1.939, 4.903], [0.034, 7.641, 6.357], [1.956, 7.732, 7.68], [1.936, 1.915, 9.01], [0.005, 1.966, 10.416], [0.037, 3.905, 0.689], [1.935, 3.908, 2.092], [1.939, 5.787, 3.528], [0.026, 5.818, 4.913], [7.734, 3.995, 6.357], [1.958, 3.903, 7.675], [1.954, 5.842, 9.075], [0.006, 5.795, 10.42], [3.902, 7.711, 0.662], [5.801, 7.73, 2.072], [5.708, 1.913, 3.41], [3.853, 1.945, 4.889], [3.843, 7.754, 6.253], [5.801, 7.732, 7.67], [5.823, 1.97, 9.009], [3.877, 1.939, 10.394], [3.842, 3.926, 0.662], [5.827, 3.908, 2.049], [5.822, 5.845, 3.529], [3.855, 5.815, 4.901], [3.898, 3.884, 6.253], [5.797, 3.906, 7.666], [5.804, 5.787, 9.077], [3.876, 5.818, 10.394], [7.739, 7.733, 11.83], [1.96, 7.732, 13.254], [2.048, 1.974, 14.549], [0.021, 1.939, 16.041], [0.037, 3.905, 11.828], [1.935, 3.908, 13.231], [1.939, 5.787, 14.667], [0.026, 5.818, 16.052], [3.902, 7.711, 11.801], [5.801, 7.73, 13.21], [5.708, 1.913, 14.549], [3.853, 1.945, 16.027], [3.842, 3.926, 11.801], [5.827, 3.908, 13.187], [5.822, 5.845, 14.668], [3.855, 5.815, 16.039], [0.004, 0.008, 17.399], [1.947, 7.756, 18.752], [1.967, 1.939, 20.089], [0.002, 1.931, 21.452], [0.004, 7.74, 22.897], [1.944, 0.024, 24.267], [1.944, 1.939, 25.615], [0.011, 1.937, 26.975], [0.024, 3.873, 17.372], [1.943, 3.882, 18.745], [1.944, 5.82, 20.111], [0.031, 5.826, 21.482], [0.025, 3.896, 22.868], [1.967, 3.855, 24.246], [1.947, 5.819, 25.622], [7.742, 5.822, 27.001], [3.875, 0.003, 17.393], [5.811, 0.023, 18.738], [5.79, 1.919, 20.115], [3.874, 1.955, 21.475], [3.875, 0.006, 22.876], [5.814, 7.755, 24.284], [5.816, 1.92, 25.641], [3.87, 1.933, 26.98], [3.856, 3.877, 17.367], [5.816, 3.854, 18.731], [5.815, 5.84, 20.139], [3.848, 5.802, 21.501], [3.855, 3.872, 22.848], [5.789, 3.883, 24.262], [5.812, 5.839, 25.648], [3.896, 5.826, 27.006], [0.004, 0.008, 28.351], [1.947, 7.756, 29.704], [1.967, 1.939, 31.042], [0.002, 1.931, 32.405], [0.024, 3.873, 28.325], [1.943, 3.882, 29.698], [1.944, 5.82, 31.064], [0.031, 5.826, 32.435], [3.875, 0.003, 28.346], [5.811, 0.023, 29.691], [5.79, 1.919, 31.067], [3.874, 1.955, 32.427], [3.856, 3.877, 28.32], [5.816, 3.854, 29.683], [5.815, 5.84, 31.091], [3.848, 5.802, 32.454]]}, "superlattice_after_relaxing": {"cell_A": [[7.758, 0.0, 0.0], [0.0, 7.758, 0.0], [0.0, 0.0, 33.137]], "symbols": ["Ge", "Ge", "Si", "Sn", "Si", "Si", "Si", "Ge", "Si", "Si", "Si", "Si", "Si", "Ge", "Si", "Si", "Ge", "Si", "Ge", "Si", "Si", "Ge", "Si", "Ge", "Ge", "Ge", "Ge", "Si", "Si", "Si", "Si", "Si", "Ge", "Ge", "Si", "Sn", "Si", "Si", "Si", "Si", "Ge", "Si", "Ge", "Si", "Ge", "Ge", "Ge", "Si", "Si", "Si", "Si", "Ge", "Ge", "Si", "Si", "Si", "Si", "Si", "Si", "Si", "Ge", "Si", "Ge", "Si", "Si", "Si", "Si", "Si", "Ge", "Si", "Si", "Si", "Si", "Ge", "Ge", "Si", "Si", "Ge", "Si", "Si", "Si", "Si", "Si", "Ge", "Si", "Si", "Si", "Si", "Si", "Si", "Si", "Si", "Si", "Ge", "Ge", "Si"], "positions_A": [[7.761, 7.734, 0.723], [1.975, 7.736, 2.14], [2.058, 1.98, 3.422], [0.017, 1.94, 4.891], [0.034, 7.64, 6.343], [1.954, 7.732, 7.668], [1.935, 1.914, 8.996], [0.004, 1.967, 10.399], [0.042, 3.901, 0.713], [1.951, 3.904, 2.093], [1.949, 5.782, 3.53], [0.025, 5.817, 4.899], [7.732, 3.996, 6.344], [1.957, 3.903, 7.663], [1.953, 5.843, 9.061], [0.004, 5.795, 10.403], [3.882, 7.726, 0.64], [5.79, 7.727, 2.054], [5.701, 1.909, 3.399], [3.859, 1.946, 4.892], [3.845, 7.754, 6.249], [5.804, 7.732, 7.66], [5.824, 1.972, 8.994], [3.878, 1.941, 10.379], [3.841, 3.908, 0.632], [5.818, 3.91, 2.043], [5.814, 5.847, 3.52], [3.858, 5.814, 4.903], [3.902, 3.885, 6.251], [5.8, 3.906, 7.656], [5.806, 5.786, 9.062], [3.877, 5.817, 10.376], [7.731, 7.733, 11.808], [1.958, 7.729, 13.215], [2.042, 1.963, 14.51], [0.032, 1.932, 16.023], [0.038, 3.906, 11.807], [1.929, 3.911, 13.214], [1.931, 5.8, 14.639], [0.032, 5.827, 16.043], [3.91, 7.709, 11.782], [5.803, 7.731, 13.202], [5.71, 1.922, 14.536], [3.837, 1.944, 15.988], [3.839, 3.928, 11.787], [5.831, 3.91, 13.166], [5.827, 5.839, 14.654], [3.846, 5.817, 16.002], [0.013, -0.112, 17.503], [1.976, 7.734, 18.788], [1.972, 1.939, 20.096], [-0.004, 1.93, 21.446], [0.0, 7.742, 22.904], [1.939, 0.03, 24.28], [1.942, 1.938, 25.63], [0.01, 1.937, 26.978], [0.033, 3.991, 17.47], [1.969, 3.906, 18.784], [1.978, 5.821, 20.165], [0.026, 5.828, 21.487], [0.022, 3.895, 22.872], [1.964, 3.848, 24.258], [1.948, 5.819, 25.629], [7.742, 5.821, 27.006], [3.856, -0.002, 17.351], [5.776, -0.005, 18.744], [5.782, 1.917, 20.097], [3.878, 1.956, 21.48], [3.877, 0.021, 22.904], [5.818, 7.76, 24.302], [5.817, 1.919, 25.657], [3.87, 1.929, 26.993], [3.84, 3.884, 17.343], [5.785, 3.884, 18.745], [5.775, 5.844, 20.182], [3.846, 5.803, 21.572], [3.857, 3.858, 22.875], [5.792, 3.878, 24.28], [5.811, 5.839, 25.659], [3.897, 5.829, 27.02], [0.002, 0.012, 28.342], [1.93, 7.759, 29.701], [1.958, 1.939, 31.042], [0.017, 1.962, 32.448], [0.024, 3.868, 28.322], [1.938, 3.877, 29.692], [1.922, 5.817, 31.041], [0.042, 5.796, 32.464], [3.879, 0.005, 28.367], [5.831, 0.029, 29.7], [5.805, 1.922, 31.086], [3.867, 1.934, 32.413], [3.857, 3.874, 28.326], [5.822, 3.845, 29.682], [5.842, 5.834, 31.08], [3.845, 5.821, 32.372]]}, "run_times": ["r²SCAN+rVV10 relaxation of a strained layer in VASP, 2 runs (32 atoms): 1,095 to 1,322 s each on 16 vCPUs (AMD EPYC, Intel Xeon).", "r²SCAN and HSE06 levels of a strained layer in VASP, 2 runs (32 atoms): 1,523 to 1,542 s each on 16 vCPUs (AMD EPYC).", "r²SCAN levels of a strained layer, without and with spin–orbit coupling, in VASP, 2 runs (32 atoms): 342 to 350 s each on 16 vCPUs (AMD EPYC, Intel Xeon).", "r²SCAN relaxation of the superlattice in VASP (96 atoms): 893 s on 60 vCPUs (AMD EPYC)."]}